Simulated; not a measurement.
{"formula": "Sr3Mg2Zn7", "space_group": "R-3m", "property": "electric field gradients and quadrupole couplings", "method": {"name": "r²SCAN", "program": "dft", "known_error": "In our tests on 74 crystals, 83 quadrupole couplings of various elements lay typically 10% from the measured ones, and within 25% four times in five, though small ones can be far off."}, "caution": "Some of these results are doubtful; see the notes after them.", "structure": {"cell": {"a": 5.796, "c": 26.853}, "sites": [["Sr", "3a", 0, 0, 0], ["Sr", "6c", 0, 0, 0.1412], ["Mg", "6c", 0, 0, 0.3327], ["Zn", "3b", 0, 0, 0.5], ["Zn", "18h", 0.1676, 0.8324, 0.2491]], "relaxed_in": "r²SCAN", "starting_structure": "a calculated one from the Alexandria database"}, "values": {"sites": null}, "ground_state": {"method": "r²SCAN", "program": "dft", "energy_above_hull_meV_per_atom": 43, "magnetic_order": "none"}, "notes_on_the_results": {"notes": ["The gradients are for atoms at rest. Vzz is the tensor's principal value of largest size, in 10²¹ V/m², and η its asymmetry. C_Q is the size of eQVzz/h, for ⁶⁷Zn, which has spin 5/2 and Q = +122 mb (Stone, IAEA, INDC(NDS)-0833, 2021). A site's number counts its element's sites in the structure's order. None is given as a value, since a gradient at Zn didn't settle.", "The gradient at Zn1 didn't settle, since its Vzz of about +0.49 changes by 0.15 on a coarser mesh of k-points.", "At Zn2, Vzz = −1.20 along c and η = 0.37, so ⁶⁷Zn has C_Q = 3.55 MHz and its highest NQR line at 1.04 MHz.", "Vzz at other sites: Sr1 +2.42, Sr2 +0.42, Mg −0.52.", "At another element's site that isn't called unsure, a coarser mesh of k-points may change the gradient by up to a quarter, or by 0.04 × 10²¹ V/m² where it is small."]}, "run_times": {"this_property": ["r²SCAN single point with electric field gradients (12 atoms, 864 k-points): 12 s on 16 vCPUs (AMD EPYC).", "r²SCAN single point with electric field gradients (12 atoms, 392 k-points): 19 s on 4 vCPUs (AMD EPYC).", "Together these used 4.5 vCPU-minutes."]}}